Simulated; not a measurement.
{"title": "Infrared bands before and after a step. First ligand exchange, on α-cristobalite SiO₂(101) with 4.9 single silanols per nm²: Hf(NEt₂)₄ binds at O–H and loses NEt₂ as HNEt₂", "sort": "first ligand exchange", "process": "Steps of this sort occur in a precursor's half-cycle of atomic layer deposition. These molecules and this surface are one of many combinations that were calculated for comparison, and need not be a working process.", "equation": "O–H* + Hf(NEt₂)₄ → O–Hf(NEt₂)₃* + HNEt₂", "notation": "A star marks what is bound to the surface. NEt₂ is diethylamido.", "surface": "α-cristobalite SiO₂(101) with 4.9 single silanols per nm²", "molecules": ["Hf(NEt₂)₄, tetrakis(diethylamido)hafnium", "HNEt₂, diethylamine"], "series": [{"series": "on several surfaces: Hf(NEt₂)₄ binds at X–H and loses NEt₂ as HNEt₂", "what_changes": "the surface", "here": "α-cristobalite SiO₂(101) with 4.9 single silanols per nm²"}, {"series": "on α-cristobalite SiO₂(101) with 4.9 single silanols per nm²: M(NEt₂)₄ binds at O–H and loses NEt₂ as HNEt₂", "what_changes": "the central atom M", "here": "Hf"}, {"series": "on α-cristobalite SiO₂(101) with 4.9 single silanols per nm²: HfL₄ binds at O–H and loses L as HL", "what_changes": "the ligand L", "here": "NEt₂"}], "method": {"structures": "The slab was cut from the bulk crystal, with two sheets of tetrahedra. Its lowest layers are held at the bulk's places, and their cut bonds are capped with H. Its top was annealed with the learned potential PET-MAD-S 1.6, and r²SCAN+rVV10 then chose among several forms. The cell has r²SCAN+rVV10's own lattice constants. A learned potential (or in a few steps a rule) proposed the step's product, and r²SCAN+rVV10 in our DFT code relaxed it and the surface before the step. Lower forms may exist. The periodic cell is 12.86 by 12.86 Å at 99°, with about 10 Å of vacuum along z. For this record each method relaxed all but the 40 held atoms again, in that same cell, by our quasi-Newton optimiser on VASP's forces, to 0.015 eV/Å unless a doubt says otherwise.", "dft": "Plane-wave PAW DFT in VASP 6.6.1, with a cutoff of 520 eV, the Γ point alone, Gaussian smearing of 0.01 eV, a dipole correction, and no spin unless a note says so. A value is r²SCAN+rVV10's unless it names another method.", "vibrations": "Each method's force constants are from central differences of its forces, at ±0.03 Å, or ±0.015 Å for an H on C, N, O, F or another H. Only the atoms whose positions are listed move: the added and the reacting groups, some other groups whose bond to H the step stretches, shortens or turns, and some of the atoms that hold them. The others are held in place, and atoms that a translation of the slab relates share their constants.", "bands": "A band gathers nearby modes with one assignment, and gives their summed intensity and their mean wavenumber, weighted by the intensities of r²SCAN+rVV10's modes. Another method's modes, and those with every moving H replaced by D, are matched by overlap, and left out where that is poor. Modes under 300 cm⁻¹ aren't given, nor the slab's own, nor most that are dark because like groups move out of phase. A band's coupling is the kinetic energy that the held neighbours would have as free masses, as a share of its own. It's stated from 4%, where the band is less sure, and the band is left out from 8%, or from 30% for a ligand's own motion. Some that are given still lie among the slab's own phonons, and would mix with them.", "assignments": "Our code makes the assignments, by each bond's share of the potential energy and the bends' kinetic energies. Shares are rough for bends, and for bonds in a ring or a bridge, so a name with a share under half is unsure too. “On” lists a group's bonded neighbours, and a dash says nothing of a bond's order. Symmetric and antisymmetric compare a bridge's bonds to like atoms, and otherwise the like bonds of the atom that is named first. A skeletal bend changes the directions of the named atom's bonds to heavy atoms. Its share is scaled down above 1100 cm⁻¹, where such motion is mostly recoil. A group is called hydrogen-bonded if its H points towards a C, N, O or F within 2.2 Å, and weakly so within 2.6 Å. Those limits are 2.3 and 2.9 Å for a heavier chalcogen or halogen, and 1.8 and 2.05 Å for a hydride. A force constant is the Cartesian one between the bond's two atoms, along the bond, and not a valence one.", "intensities": "An intensity is the usual double-harmonic one, per mole of cells, for only the named directions of the field. The normal one is from the slope of the whole cell's dipole, so it includes the slab's screening, and is that for a field in the vacuum. That slope is found from the forces in fields of ±0.1 V/Å in PBEsol, and otherwise from the displacements. The in-plane one sums both directions, from PBEsol's Born charges by perturbation theory, with no dipole correction. These are rough on so few k-points, and what their sum misses zero by is taken off the slab's own heavy atoms. ", "anharmonicity": "“With anharmonicity” is an estimate for stretches of H, which takes each bond as a Morse oscillator whose exponent is from DFT's forces at ±0.06 Å, with one exponent for all of a carbon's H. It's rough for hydrogen-bonded groups."}, "known_errors": ["Against 27 measured bands of groups on oxides and nitrides, mostly as powders or films, r²SCAN+rVV10's wavenumbers (with anharmonicity for stretches of H, and otherwise harmonic) are a median 1.5% off, or 27 cm⁻¹, with 11 too high. 25 are within 6%, and the worst is 9% off. Of 24 differences of 20 cm⁻¹ or more between like bands, 19 have the right sign, and their median error is 60%. 2 more measured bands couldn't be matched with a calculated one. 1 hadn't finished, and couldn't turn the verdict. That missed our marks, which were a median of 2.5%, nine in ten within 6%, four signs in five, and differences to 50%.", "Intensities weren't checked on surfaces. In 21 measured bands of 8 small gases, r²SCAN+rVV10's are a median 18% off, and lie between 0.7 and 1.6 times the measured ones, which are themselves unsure by 10 to 20%.", "The former's intensities of over 10 km/mol changed by a median of under 1% (at most 87%).", "The former's intensities of over 10 km/mol changed by a median 3% (at most 25%).", "Wavenumbers are unscaled, and are for this one structure at rest, with its periodic images moving in phase. Overtones, Fermi resonances, line widths, temperature, other conformers and sites, and coupling to groups that are held are all left out."], "before_the_step": {"moving_atoms": "Si₃H₃O₃", "modes_given": "9 of 27", "bands": [{"assignment": "O–H stretch of weakly hydrogen-bonded OH on Si", "at": "O105 O106", "modes": 2, "harmonic_per_cm": {"r²SCAN+rVV10": 3773, "rev-vdW-DF2": 3622, "PBEsol": 3588}, "with_anharmonicity_per_cm": 3582, "harmonic_with_D_per_cm": 2747, "normal_intensity_km_per_mol": {"r²SCAN+rVV10": 8.9, "rev-vdW-DF2": 6.0, "PBEsol": 3.4}, "bond_Å": {"r²SCAN+rVV10": 0.964, "rev-vdW-DF2": 0.976, "PBEsol": 0.979}, "force_constant_eV_per_Å2": 48.9, "hydrogen_bond": "2.55 Å from H to O"}, {"assignment": "O–H stretch of weakly hydrogen-bonded OH on Si", "at": "O98", "modes": 1, "harmonic_per_cm": {"r²SCAN+rVV10": 3697, "rev-vdW-DF2": 3540, "PBEsol": 3493}, "with_anharmonicity_per_cm": 3500, "harmonic_with_D_per_cm": 2693, "bond_Å": {"r²SCAN+rVV10": 0.968, "rev-vdW-DF2": 0.981, "PBEsol": 0.984}, "force_constant_eV_per_Å2": 47.1, "hydrogen_bond": "2.30 Å from H to O"}, {"assignment": "bend of OH on Si", "at": "O98", "share_percent": 61, "mixed_with": "Si–O stretch of OH on Si (21%); motion of the slab's own bonds (17%)", "modes": 1, "harmonic_per_cm": {"r²SCAN+rVV10": 983, "rev-vdW-DF2": 976, "PBEsol": 991}}, {"assignment": "Si–O stretch of OH on Si", "at": "O98 O105 O106", "share_percent": 51, "mixed_with": "bend of OH on Si (29%); motion of the slab's own bonds (20%)", "modes": 5, "harmonic_per_cm": {"r²SCAN+rVV10": 915, "rev-vdW-DF2": 894, "PBEsol": 905}, "range_per_cm": [891, 957], "harmonic_with_D_per_cm": 873, "bond_Å": {"r²SCAN+rVV10": 1.63, "rev-vdW-DF2": 1.644, "PBEsol": 1.641}, "force_constant_eV_per_Å2": 26.4}], "strongest_left_out_for_their_coupling": ["torsion of OH on Si"], "agreement": "rev-vdW-DF2's wavenumbers lie a mean 2.8% below r²SCAN+rVV10's, and it agrees on the order of 2 of 2 pairs of bands 20 to 200 cm⁻¹ apart. PBEsol's wavenumbers lie a mean 2.7% below r²SCAN+rVV10's, and it agrees on the order of 2 of 2 pairs of bands 20 to 200 cm⁻¹ apart."}, "after_the_step": {"moving_atoms": "HfSi₃C₁₂H₃₂N₃O₃", "modes_given": "114 of 162", "bands": [{"assignment": "O–H stretch of OH on Hf and Si", "at": "O105", "modes": 1, "harmonic_per_cm": {"r²SCAN+rVV10": 3689, "rev-vdW-DF2": 3566, "PBEsol": 3586}, "with_anharmonicity_per_cm": 3491, "harmonic_with_D_per_cm": 2686, "bond_Å": {"r²SCAN+rVV10": 0.968, "rev-vdW-DF2": 0.979, "PBEsol": 0.979}, "force_constant_eV_per_Å2": 46.4}, {"assignment": "antisymmetric C–H stretch of CH₃ on C", "at": "C129 C133 C144 C148 C159 C163", "mixed_with": "C–H stretch of CH₂ on C and N (8%)", "modes": 13, "harmonic_per_cm": {"r²SCAN+rVV10": 3094, "rev-vdW-DF2": 3009, "PBEsol": 3027}, "range_per_cm": [3078, 3115], "with_anharmonicity_per_cm": 2965, "harmonic_with_D_per_cm": 2290, "normal_intensity_km_per_mol": {"r²SCAN+rVV10": 81, "rev-vdW-DF2": 72, "PBEsol": 51}, "in_plane_intensity_km_per_mol": {"PBEsol": 200}, "bond_Å": {"r²SCAN+rVV10": 1.093, "rev-vdW-DF2": 1.102, "PBEsol": 1.103}, "force_constant_eV_per_Å2": 29.7}, {"assignment": "antisymmetric C–H stretch of CH₂ on C and N", "at": "C132", "modes": 1, "harmonic_per_cm": {"r²SCAN+rVV10": 3041, "rev-vdW-DF2": 2961, "PBEsol": 2974}, "with_anharmonicity_per_cm": 2910, "harmonic_with_D_per_cm": 2250, "normal_intensity_km_per_mol": {"r²SCAN+rVV10": 0.0, "rev-vdW-DF2": 0.0, "PBEsol": 0.1}, "in_plane_intensity_km_per_mol": {"PBEsol": 9.6}, "bond_Å": {"r²SCAN+rVV10": 1.096, "rev-vdW-DF2": 1.104, "PBEsol": 1.106}, "force_constant_eV_per_Å2": 28.9}, {"assignment": "symmetric C–H stretch of CH₃ on C", "at": "C129 C133 C144 C148 C159 C163", "modes": 6, "harmonic_per_cm": {"r²SCAN+rVV10": 3014, "rev-vdW-DF2": 2937, "PBEsol": 2948}, "range_per_cm": [3010, 3020], "with_anharmonicity_per_cm": 2886, "harmonic_with_D_per_cm": 2166, "normal_intensity_km_per_mol": {"r²SCAN+rVV10": 40, "rev-vdW-DF2": 33, "PBEsol": 30}, "in_plane_intensity_km_per_mol": {"PBEsol": 110}, "bond_Å": {"r²SCAN+rVV10": 1.094, "rev-vdW-DF2": 1.103, "PBEsol": 1.104}, "force_constant_eV_per_Å2": 29.6}, {"assignment": "C–H stretch of CH₂ on C and N", "modes": 7, "harmonic_per_cm": {"r²SCAN+rVV10": 2976, "rev-vdW-DF2": 2889, "PBEsol": 2900}, "range_per_cm": [2952, 3039], "with_anharmonicity_per_cm": 2842, "harmonic_with_D_per_cm": 2179, "normal_intensity_km_per_mol": {"r²SCAN+rVV10": 12, "rev-vdW-DF2": 13, "PBEsol": 11}, "in_plane_intensity_km_per_mol": {"PBEsol": 250}, "bond_Å": {"r²SCAN+rVV10": 1.099, "rev-vdW-DF2": 1.108, "PBEsol": 1.11}, "force_constant_eV_per_Å2": 28.0}, {"assignment": "C–H stretch of CH₂ on C and N", "at": "C147 C160 C162", "modes": 3, "harmonic_per_cm": {"r²SCAN+rVV10": 2927, "rev-vdW-DF2": 2844, "PBEsol": 2857}, "range_per_cm": [2918, 2934], "by_field_per_cm": {"normal": 2923, "in_plane": 2930}, "with_anharmonicity_per_cm": 2791, "harmonic_with_D_per_cm": 2136, "normal_intensity_km_per_mol": {"r²SCAN+rVV10": 80, "rev-vdW-DF2": 78, "PBEsol": 70}, "in_plane_intensity_km_per_mol": {"PBEsol": 120}, "bond_Å": {"r²SCAN+rVV10": 1.104, "rev-vdW-DF2": 1.113, "PBEsol": 1.115}, "force_constant_eV_per_Å2": 26.6}, {"assignment": "O–H stretch of hydrogen-bonded OH on Si", "at": "O106", "modes": 1, "harmonic_per_cm": {"r²SCAN+rVV10": 2632, "rev-vdW-DF2": 2482, "PBEsol": 2027}, "harmonic_with_D_per_cm": 1937, "bond_Å": {"r²SCAN+rVV10": 1.021, "rev-vdW-DF2": 1.036, "PBEsol": 1.071}, "force_constant_eV_per_Å2": 25.8, "hydrogen_bond": "1.70 Å from H to N"}, {"assignment": "scissor of CH₂ on C and N", "at": "C130 C132 C147 C160 C162", "share_percent": 66, "mixed_with": "antisymmetric deformation of CH₃ on C (31%)", "modes": 5, "harmonic_per_cm": {"r²SCAN+rVV10": 1490, "rev-vdW-DF2": 1445, "PBEsol": 1420}, "range_per_cm": [1458, 1500], "harmonic_with_D_per_cm": 1095, "normal_intensity_km_per_mol": {"r²SCAN+rVV10": 4.6, "rev-vdW-DF2": 3.6, "PBEsol": 4.7}, "in_plane_intensity_km_per_mol": {"PBEsol": 37}}, {"assignment": "antisymmetric deformation of CH₃ on C", "at": "C129 C133 C144 C148 C159 C163", "share_percent": 76, "mixed_with": "scissor of CH₂ on C and N (20%)", "modes": 13, "harmonic_per_cm": {"r²SCAN+rVV10": 1481, "rev-vdW-DF2": 1438, "PBEsol": 1413}, "range_per_cm": [1468, 1507], "harmonic_with_D_per_cm": 1068, "normal_intensity_km_per_mol": {"r²SCAN+rVV10": 12, "rev-vdW-DF2": 12, "PBEsol": 18}, "in_plane_intensity_km_per_mol": {"PBEsol": 76}}, {"assignment": "wag of CH₂ on C and N", "at": "C130 C132 C145 C147 C160", "share_percent": 55, "mixed_with": "umbrella of CH₃ on C (25%)", "modes": 4, "harmonic_per_cm": {"r²SCAN+rVV10": 1388, "rev-vdW-DF2": 1351, "PBEsol": 1334}, "range_per_cm": [1359, 1401], "harmonic_with_D_per_cm": 1181, "normal_intensity_km_per_mol": {"r²SCAN+rVV10": 19, "rev-vdW-DF2": 19, "PBEsol": 32}, "in_plane_intensity_km_per_mol": {"PBEsol": 130}}, {"assignment": "umbrella of CH₃ on C", "at": "C129 C133 C144 C148 C159 C163", "share_percent": 60, "mixed_with": "wag of CH₂ on C and N (31%)", "modes": 8, "harmonic_per_cm": {"r²SCAN+rVV10": 1379, "rev-vdW-DF2": 1344, "PBEsol": 1323}, "range_per_cm": [1368, 1384], "harmonic_with_D_per_cm": 1099, "normal_intensity_km_per_mol": {"r²SCAN+rVV10": 17, "rev-vdW-DF2": 16, "PBEsol": 22}, "in_plane_intensity_km_per_mol": {"PBEsol": 59}}, {"assignment": "twist of CH₂ on C and N", "share_percent": 65, "mixed_with": "rock of CH₃ on C (14%); wag of CH₂ on C and N (14%)", "modes": 6, "harmonic_per_cm": {"r²SCAN+rVV10": 1321, "rev-vdW-DF2": 1280, "PBEsol": 1264}, "range_per_cm": [1290, 1355], "by_field_per_cm": {"normal": 1314, "in_plane": 1322}, "normal_intensity_km_per_mol": {"r²SCAN+rVV10": 6.2, "rev-vdW-DF2": 6.2, "PBEsol": 5.6}, "in_plane_intensity_km_per_mol": {"PBEsol": 37}}, {"assignment": "bend of OH on Si", "at": "O106", "share_percent": 80, "modes": 1, "harmonic_per_cm": {"r²SCAN+rVV10": 1231, "rev-vdW-DF2": 1215, "PBEsol": 1295}}, {"assignment": "rock of CH₃ on C", "at": "C159 C163", "share_percent": 35, "mixed_with": "rock of CH₂ on C and N (25%); N–C stretch of CH₂ on C and N (17%)", "modes": 1, "harmonic_per_cm": {"r²SCAN+rVV10": 1210, "rev-vdW-DF2": 1175, "PBEsol": 1180}, "normal_intensity_km_per_mol": {"r²SCAN+rVV10": 2.4, "rev-vdW-DF2": 1.5, "PBEsol": 0.1}, "in_plane_intensity_km_per_mol": {"PBEsol": 89}}, {"assignment": "rock of CH₂ on C and N", "at": "C130 C132 C145 C147", "share_percent": 42, "mixed_with": "rock of CH₃ on C (39%)", "modes": 2, "harmonic_per_cm": {"r²SCAN+rVV10": 1203, "rev-vdW-DF2": 1167, "PBEsol": 1163}, "range_per_cm": [1199, 1207], "normal_intensity_km_per_mol": {"r²SCAN+rVV10": 11, "rev-vdW-DF2": 8.8, "PBEsol": 27}, "in_plane_intensity_km_per_mol": {"PBEsol": 45}}, {"assignment": "antisymmetric N–C stretch of CH₂ on C and N", "share_percent": 52, "modes": 3, "harmonic_per_cm": {"r²SCAN+rVV10": 1149, "rev-vdW-DF2": 1121, "PBEsol": 1137}, "range_per_cm": [1141, 1171], "by_field_per_cm": {"normal": 1158, "in_plane": 1146}, "bond_Å": {"r²SCAN+rVV10": 1.462, "rev-vdW-DF2": 1.468, "PBEsol": 1.459}, "force_constant_eV_per_Å2": 17.8}, {"assignment": "rock of CH₂ on C and N", "at": "C160", "share_percent": 39, "mixed_with": "rock of CH₃ on C (39%)", "modes": 1, "harmonic_per_cm": {"r²SCAN+rVV10": 1148, "rev-vdW-DF2": 1115, "PBEsol": 1101}, "normal_intensity_km_per_mol": {"r²SCAN+rVV10": 0.2, "rev-vdW-DF2": 3.3, "PBEsol": 0.2}}, {"assignment": "rock of CH₃ on C", "at": "C129 C133 C144 C148 C159 C163", "share_percent": 48, "mixed_with": "C–C stretch of CH₃ on C (12%); rock of CH₂ on C and N (10%)", "modes": 6, "harmonic_per_cm": {"r²SCAN+rVV10": 1091, "rev-vdW-DF2": 1060, "PBEsol": 1064}, "range_per_cm": [1077, 1124]}, {"assignment": "Si–O stretch of O on Hf and Si", "at": "O98", "share_percent": 26, "mixed_with": "C–C stretch of CH₃ on C (25%)", "modes": 1, "harmonic_per_cm": {"r²SCAN+rVV10": 1065, "rev-vdW-DF2": 1034, "PBEsol": 1034}, "bond_Å": {"r²SCAN+rVV10": 1.592, "rev-vdW-DF2": 1.604, "PBEsol": 1.604}, "force_constant_eV_per_Å2": 28.9}, {"assignment": "C–C stretch of CH₃ on C", "at": "C129 C133 C144 C148 C159 C163", "share_percent": 44, "mixed_with": "symmetric N–C stretch of CH₂ on C and N (19%); rock of CH₃ on C (11%)", "modes": 5, "harmonic_per_cm": {"r²SCAN+rVV10": 1042, "rev-vdW-DF2": 1014, "PBEsol": 1025}, "range_per_cm": [1021, 1069], "by_field_per_cm": {"normal": 1051, "in_plane": 1033}, "bond_Å": {"r²SCAN+rVV10": 1.524, "rev-vdW-DF2": 1.53, "PBEsol": 1.521}, "force_constant_eV_per_Å2": 17.9}, {"assignment": "torsion of OH on Si", "at": "O106", "share_percent": 72, "modes": 1, "harmonic_per_cm": {"r²SCAN+rVV10": 987, "rev-vdW-DF2": 969}, "normal_intensity_km_per_mol": {"r²SCAN+rVV10": 0.0, "rev-vdW-DF2": 4.0}}, {"assignment": "Si–O stretch of OH on Si", "at": "O106", "modes": 1, "harmonic_per_cm": {"r²SCAN+rVV10": 978, "rev-vdW-DF2": 945, "PBEsol": 970}, "harmonic_with_D_per_cm": 973, "bond_Å": {"r²SCAN+rVV10": 1.608, "rev-vdW-DF2": 1.621, "PBEsol": 1.613}, "force_constant_eV_per_Å2": 28.5}, {"assignment": "C–C stretch of CH₃ on C", "at": "C129 C133 C144 C148 C159 C163", "share_percent": 40, "mixed_with": "rock of CH₃ on C (19%)", "modes": 4, "harmonic_per_cm": {"r²SCAN+rVV10": 915, "rev-vdW-DF2": 891, "PBEsol": 896}, "range_per_cm": [899, 920], "harmonic_with_D_per_cm": 751, "bond_Å": {"r²SCAN+rVV10": 1.525, "rev-vdW-DF2": 1.531, "PBEsol": 1.522}, "force_constant_eV_per_Å2": 17.6}, {"assignment": "bend of OH on Hf and Si", "at": "O105", "share_percent": 66, "modes": 1, "harmonic_per_cm": {"r²SCAN+rVV10": 908, "rev-vdW-DF2": 892}}, {"assignment": "rock of CH₃ on C", "at": "C159 C163", "share_percent": 23, "mixed_with": "C–C stretch of CH₃ on C (22%); symmetric N–C stretch of CH₂ on C and N (22%)", "modes": 1, "harmonic_per_cm": {"r²SCAN+rVV10": 891, "rev-vdW-DF2": 867, "PBEsol": 871}, "normal_intensity_km_per_mol": {"r²SCAN+rVV10": 0.3, "rev-vdW-DF2": 0.4, "PBEsol": 0.9}}, {"assignment": "Si–O stretch of OH on Hf and Si", "at": "O105", "share_percent": 80, "modes": 1, "harmonic_per_cm": {"r²SCAN+rVV10": 875, "rev-vdW-DF2": 844}, "harmonic_with_D_per_cm": 874, "bond_Å": {"r²SCAN+rVV10": 1.649, "rev-vdW-DF2": 1.662, "PBEsol": 1.657}, "force_constant_eV_per_Å2": 22.3}, {"assignment": "symmetric N–C stretch of CH₂ on C and N", "at": "C130 C132", "share_percent": 29, "mixed_with": "rock of CH₃ on C (19%); C–C stretch of CH₃ on C (17%)", "modes": 1, "harmonic_per_cm": {"r²SCAN+rVV10": 859, "rev-vdW-DF2": 834, "PBEsol": 839}, "bond_Å": {"r²SCAN+rVV10": 1.477, "rev-vdW-DF2": 1.483, "PBEsol": 1.475}, "force_constant_eV_per_Å2": 16.2}, {"assignment": "rock of CH₃ on C", "at": "C133 C144 C148 C159", "share_percent": 44, "mixed_with": "rock of CH₂ on C and N (42%)", "modes": 3, "harmonic_per_cm": {"r²SCAN+rVV10": 782, "rev-vdW-DF2": 760, "PBEsol": 749}, "range_per_cm": [772, 809], "harmonic_with_D_per_cm": 583, "normal_intensity_km_per_mol": {"r²SCAN+rVV10": 1.3, "rev-vdW-DF2": 1.6, "PBEsol": 1.3}}, {"assignment": "rock of CH₂ on C and N", "at": "C130 C145 C147 C162", "share_percent": 46, "mixed_with": "rock of CH₃ on C (42%)", "modes": 3, "harmonic_per_cm": {"r²SCAN+rVV10": 781, "rev-vdW-DF2": 761, "PBEsol": 750}, "harmonic_with_D_per_cm": 582}, {"assignment": "skeletal bend at N on two C and Hf", "at": "N131", "share_percent": 32, "mixed_with": "rock of CH₃ on C (23%)", "modes": 1, "harmonic_per_cm": {"r²SCAN+rVV10": 569, "rev-vdW-DF2": 554, "PBEsol": 552}, "harmonic_with_D_per_cm": 480}, {"assignment": "skeletal bend at N on two C and Hf", "at": "N131 N146", "share_percent": 47, "mixed_with": "skeletal bend at Hf on three N and two O (25%)", "coupling_percent": 5, "modes": 2, "harmonic_per_cm": {"r²SCAN+rVV10": 482, "rev-vdW-DF2": 469, "PBEsol": 465}, "range_per_cm": [477, 499], "harmonic_with_D_per_cm": 433}, {"assignment": "skeletal bend at N on two C and Hf", "at": "N161", "share_percent": 37, "mixed_with": "skeletal bend at Hf on three N and two O (19%); bend of OH on Hf and Si (16%)", "modes": 1, "harmonic_per_cm": {"r²SCAN+rVV10": 401, "rev-vdW-DF2": 394, "PBEsol": 387}, "normal_intensity_km_per_mol": {"r²SCAN+rVV10": 0.5, "rev-vdW-DF2": 2.4, "PBEsol": 0.0}}, {"assignment": "Hf–N stretch of N on two C and Hf", "at": "N131", "share_percent": 52, "mixed_with": "torsion of CH₃ on C (20%)", "coupling_percent": 15, "modes": 1, "harmonic_per_cm": {"r²SCAN+rVV10": 320, "rev-vdW-DF2": 306, "PBEsol": 305}, "harmonic_with_D_per_cm": 287, "normal_intensity_km_per_mol": {"r²SCAN+rVV10": 0.6, "rev-vdW-DF2": 0.1, "PBEsol": 1.3}, "in_plane_intensity_km_per_mol": {"PBEsol": 1.8}, "bond_Å": {"r²SCAN+rVV10": 2.122, "rev-vdW-DF2": 2.136, "PBEsol": 2.14}, "force_constant_eV_per_Å2": 11.3}, {"assignment": "torsion of CH₃ on C", "at": "C144 C148", "share_percent": 40, "mixed_with": "skeletal bend at N on two C and Hf (20%)", "coupling_percent": 10, "modes": 2, "harmonic_per_cm": {"r²SCAN+rVV10": 317, "rev-vdW-DF2": 304, "PBEsol": 297}, "range_per_cm": [306, 337], "harmonic_with_D_per_cm": 264, "normal_intensity_km_per_mol": {"r²SCAN+rVV10": 0.0, "rev-vdW-DF2": 0.1, "PBEsol": 0.3}, "lower_modes": "Nearly all of the intensity with this assignment is in modes under 300 cm⁻¹, which aren't given, if all three directions of the field are summed."}], "strongest_left_out_for_their_coupling": ["bend of OH on Hf and Si", "skeletal bend at CH₂ on C and N"], "agreement": "rev-vdW-DF2's wavenumbers lie a mean 2.9% below r²SCAN+rVV10's, and it agrees on the order of 126 of 126 pairs of bands 20 to 200 cm⁻¹ apart. PBEsol's wavenumbers lie a mean 3.5% below r²SCAN+rVV10's, and it agrees on the order of 101 of 102 pairs of bands 20 to 200 cm⁻¹ apart."}, "difference_spectrum": {"about": "r²SCAN+rVV10's harmonic spectrum of the moving groups alone, after the step less before, for a field along the normal, with Gaussian lines 20 cm⁻¹ wide at half height. A band that only shifts makes a loss beside a gain, though one of the two can be too low or too weak to be listed. Gases aren't included. Nor are any groups that were held, whose intensities can change by as much or more, as an adsorbate screens or turns them.", "peaks": [{"per_cm": 3685, "mostly": "O–H stretch of OH on Hf and Si"}, {"per_cm": 3087, "gain": 48, "mostly": "antisymmetric C–H stretch of CH₃ on C"}, {"per_cm": 3015, "gain": 37, "mostly": "symmetric C–H stretch of CH₃ on C"}, {"per_cm": 2923, "gain": 74, "mostly": "C–H stretch of CH₂ on C and N"}, {"per_cm": 2632, "mostly": "O–H stretch of hydrogen-bonded OH on Si"}, {"per_cm": 1386, "gain": 25, "mostly": "wag of CH₂ on C and N"}, {"per_cm": 1231, "mostly": "bend of OH on Si"}, {"per_cm": 1171, "mostly": "antisymmetric N–C stretch of CH₂ on C and N"}, {"per_cm": 1144, "mostly": "antisymmetric N–C stretch of CH₂ on C and N"}, {"per_cm": 1102, "mostly": "rock of CH₃ on C"}, {"per_cm": 1064, "mostly": "C–C stretch of CH₃ on C"}, {"per_cm": 1025, "mostly": "C–C stretch of CH₃ on C"}], "held_groups": "By PBEsol's forces in fields of ±0.1 V/Å, and with each bond as a local mode, the held bonds' stretches' summed normal intensity goes from 35 to 37 km/mol for 5 O–H."}, "run_times": ["r²SCAN+rVV10 relaxation in VASP, after a rough warm-up in PBEsol, 2 runs (112 to 157 atoms): 509 to 1,960 s each on 32 vCPUs (AMD EPYC, Intel Xeon).", "r²SCAN+rVV10 force constants and dipole derivatives by finite differences in VASP, after a rough warm-up in PBEsol, 18 runs (112 to 157 atoms): 931 to 17,290 s each on 32 vCPUs (AMD EPYC, Intel Xeon).", "rev-vdW-DF2 relaxation in VASP, after a rough warm-up in PBEsol, 2 runs (112 to 157 atoms): 1,349 to 4,489 s each on 16 vCPUs (AMD EPYC).", "rev-vdW-DF2 force constants and dipole derivatives by finite differences in VASP, after a rough warm-up in PBEsol, 11 runs (112 to 157 atoms): 891 to 11,635 s each on 16 vCPUs (AMD EPYC).", "PBEsol relaxation in VASP, after a rough warm-up in PBEsol, 2 runs (112 to 157 atoms): 649 to 1,571 s each on 16 vCPUs (AMD EPYC).", "PBEsol force constants and dipole derivatives by finite differences in VASP, after a rough warm-up in PBEsol, 11 runs (112 to 157 atoms): 567 to 7,578 s each on 16 vCPUs (AMD EPYC).", "PBEsol Born charges by perturbation theory in VASP, after a rough warm-up in PBEsol, 2 runs (112 to 157 atoms): 2,656 to 18,781 s each on 16 vCPUs (Intel Xeon).", "PBEsol forces in two fields along the normal in VASP, after a rough warm-up in PBEsol, 2 runs (112 to 157 atoms): 276 to 561 s each on 16 vCPUs (AMD EPYC)."]}